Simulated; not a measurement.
{"material": "amorphous C₈₆Si₁₄ at 2.737 g/cm³", "nominal_atomic_percent": {"C": 86.0, "Si": 14.0}, "how_its_cells_were_made": "Learned potentials (NEPs) cooled 6 melts of about 100 atoms (starting temperature 4300 to 4800 K) at 39 to 660 K/ps, at the stated density. Of several coolings of each, the amorphous one of lowest energy was annealed by the learned potential PET-MAD. The amorphous ones were 4 from NEP89. VASP, in r²SCAN+rVV10 without spin, then relaxed each glass's atoms at 0 K. Springs hindered gas molecules from forming while it was hot. The density is an input. So fast a quench leaves far more dangling bonds than a real film has, and the composition may really crystallise or unmix.", "cell": "Number 1 of 4. One cell's values scatter about the glass's.", "atoms_in_the_cell": {"C": 86, "Si": 14}, "structure": {"method": "A learned potential's quench, last relaxed in r²SCAN+rVV10 by our DFT code.", "cubic_cell_side_angstrom": 9.529, "positions_angstrom": {"C": [[2.45, 7.23, 9.48], [1.02, 7.9, 3.72], [2.52, 1.15, 0.97], [9.13, 9.27, 6.53], [7.86, 0.64, 2.65], [2.11, 0.02, 0.11], [5.28, 3.73, 0.78], [3.8, 1.66, 0.48], [4.45, 8.52, 2.04], [8.15, 1.57, 5.61], [8.65, 1.41, 1.76], [2.13, 0.58, 5.86], [4.77, 2.57, 4.21], [2.41, 0.38, 2.29], [4.34, 8.72, 6.59], [8.63, 2.05, 8.85], [4.56, 3.27, 3.02], [6.84, 4.06, 2.84], [0.62, 8.35, 6.99], [8.02, 1.69, 0.62], [9.35, 0.94, 5.82], [3.17, 5.98, 0.05], [1.06, 1.32, 5.32], [2.02, 5.74, 6.64], [3.74, 6.08, 2.33], [3.94, 3.16, 0.34], [1.27, 2.06, 0.84], [7.73, 8.07, 3.77], [2.96, 6.68, 6.13], [3.29, 5.32, 1.26], [8.31, 6.81, 4.08], [4.35, 8.77, 0.45], [7.12, 0.74, 6.24], [1.94, 8.86, 6.54], [3.11, 8.77, 2.68], [8.31, 7.13, 0.4], [5.74, 9.1, 2.62], [1.04, 7.18, 9.37], [5.91, 2.11, 4.79], [1.5, 3.6, 0.89], [1.09, 0.49, 2.66], [3.62, 6.52, 4.86], [2.91, 6.35, 3.54], [0.48, 1.61, 2.01], [3.41, 1.07, 5.55], [5.67, 6.86, 6.08], [1.25, 2.43, 4.43], [3.63, 3.41, 8.29], [5.63, 6.91, 3.52], [5.41, 7.85, 9.48], [5.41, 7.85, 6.95], [8.49, 9.18, 3.4], [9.51, 5.49, 1.63], [5.97, 1.03, 9.17], [4.86, 7.01, 2.18], [4.57, 0.46, 6.07], [1.12, 4.1, 9.01], [0.37, 8.3, 8.59], [5.57, 3.75, 2.16], [4.63, 0.7, 0.06], [0.09, 6.53, 0.69], [7.45, 4.45, 9.5], [4.91, 6.85, 4.8], [6.15, 4.08, 9.26], [6.1, 8.0, 8.21], [0.25, 6.76, 4.29], [2.54, 2.6, 3.81], [0.9, 0.1, 9.08], [8.46, 8.02, 8.88], [7.8, 9.11, 6.84], [5.81, 1.04, 5.7], [0.71, 4.32, 2.05], [2.97, 8.47, 0.03], [3.55, 2.1, 4.65], [0.57, 1.52, 8.95], [6.72, 1.14, 0.76], [6.37, 8.17, 3.45], [7.17, 6.61, 1.04], [2.93, 3.84, 1.32], [0.37, 9.08, 3.35], [2.36, 7.76, 3.32], [6.56, 0.56, 2.08], [3.19, 3.28, 2.71], [7.43, 8.31, 7.99], [5.86, 7.04, 0.97], [3.09, 8.08, 6.61]], "Si": [[7.78, 5.04, 1.65], [8.89, 3.93, 8.54], [1.36, 5.29, 3.72], [6.37, 5.15, 6.16], [7.55, 2.81, 4.34], [0.34, 6.56, 6.26], [8.63, 4.55, 6.37], [1.35, 4.02, 5.71], [6.87, 5.55, 3.98], [1.82, 2.72, 7.81], [6.99, 1.81, 7.82], [9.53, 3.0, 3.22], [2.51, 5.0, 8.25], [5.43, 3.58, 7.62]]}}, "density": {"method": "It's an input.", "g_per_cm3": 2.74}, "pressure": {"method": "The static pressure at that density, in r²SCAN+rVV10 by our DFT code.", "known_error": "It was within 1.5 GPa of VASP's in 19 films. It depends on the quench, and isn't a prediction of a deposited film's stress.", "caution": "Some of these results are doubtful; see the notes after them.", "gpa": 11.5, "notes_on_the_results": {"caution": ["At this density the quenched network is strongly compressed, so the values below aren't those of a film that is free of stress."]}}, "thermal_conductivity": {"method": "Calculated by the harmonic theory of Allen and Feldman, in r²SCAN+rVV10 without spin, by our plane-wave PAW DFT code. That relaxed the cell's atoms again at its volume, to 0.003 eV/Å, and found its force constants by perturbation theory, at 500 eV and the k-point (¼, ¼, ¼). They were interpolated to 4×4×4 wavevectors. The long-ranged forces of the Born charges are left out in this cell, where the filled and empty levels at that k-point, which may be a defect's, lie within 0.5 eV, and the levels there are smeared by 0.05 eV. A mode's diffusivity sums its couplings to the others by the heat flux, and we gave that sum's delta function a Gaussian's standard deviation of 2.4 meV, which is four spacings of the lower half of the modes. The modes have Bose–Einstein statistics, and the structure is frozen at every temperature. Anharmonicity, the long free paths of sound waves, any electrons' heat and a film's interfaces are left out.", "known_error": "It failed its check, and can read far too low. For 17 films of silicon nitride, silicon and carbon at room temperature, it gave a median 0.7 of the measured value, and 0.4 to 1.0 for eight in ten. It told them apart no better than one constant does. Hydrogenated silicon came out at a third of the measured value, and a bulk diamond-like carbon at under a tenth. Three carbon films read 0.8 to 1.5 at room temperature, and 0.4 to 0.9 at 100 K.", "cautions": ["Some of these results are doubtful; see the notes after them."], "at_300_k_w_per_m_k": 1.45, "along_x_y_and_z_at_300_k_w_per_m_k": [2.15, 1.12, 1.09], "by_temperature_w_per_m_k": {"100 K": 0.457, "150 K": 0.76, "200 K": 1.03, "250 K": 1.26, "300 K": 1.45, "400 K": 1.73, "500 K": 1.92, "600 K": 2.04}, "notes_on_the_results": {"cautions": ["In this cell, some interpolated modes away from Γ are imaginary, and are left out.", "In this cell, halving or doubling the Gaussian changes the value at 100 K by 23%."]}}, "notes_on_the_results": {"remarks": ["2 of the 6 melts ended with crystallites or stacked layers, and are left out."]}, "run_times": ["r²SCAN+rVV10 relaxation, perturbation theory and Allen–Feldman sums in our DFT code (100 atoms): 306 s on 16 vCPUs (AMD EPYC)."]}